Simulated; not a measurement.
{"formula": "Be2Te7Cl6", "space_group": "Pnnm", "property": "point defect", "of": {"defect": "interstitial H"}, "method": {"name": "HSE06 supercell at one k-point, with the atoms held where r²SCAN+rVV10 left them after a search in PBEsol, and corrected for its size", "program": "VASP 6.6.1, with our DFT code for the band gap and the permittivities, and pydefect 0.10.1 for the correction"}, "notes": ["Charges from +1 to −1 were calculated, in a supercell of 60 atoms whose images lie 10.9 Å apart. There, at one mean-value k-point, away from Γ, VASP relaxed 14 defect structures with PBEsol, and then, with r²SCAN+rVV10, the best at each charge that the defect held. A relaxation stops, often at its first step in the second functional, once it is predicted to gain under 4 meV more in the first or 8 meV in the second, and that gain is counted. One that runs out of steps may have up to 50 meV left. The size correction (after Kumagai and Oba) uses a static permittivity taken as 10.2 to 19.2 by axis. In our DFT code's perturbation theory with r²SCAN a polar vibration is too near zero in frequency to fix the permittivity, and that vibration is taken as real and very soft.", "Only its likeliest places were calculated, so a lower one may have been missed. Only the nearest neighbours are listed, so longer bonds may be left out.", "The remaining notes are on the crystal's structure and ground state.", "The gap in r²SCAN+rVV10 is typically 20 to 30% too narrow, by our tests.", "With spin–orbit coupling a gap in r²SCAN+rVV10 is usually too narrow, so it needn't be nearer the real one than the gap without."], "caution": "The crystal's structure or ground state is in some doubt; see the notes after the results.", "structure": {"cell": {"a": 5.427, "b": 9.772, "c": 16.58}, "sites": [["Be", "4e", 0, 0, 0.0803], ["Te", "2c", 0, 0.5, 0], ["Te", "4f", 0, 0.5, 0.2408], ["Te", "8h", 0.1689, 0.1105, 0.3699], ["Cl", "4g", 0.2437, 0.9136, 0], ["Cl", "8h", 0.143, 0.1508, 0.1453]], "relaxed_in": "r²SCAN+rVV10", "starting_structure": "a measured one from the Crystallography Open Database"}, "values": {"host_band_gap_eV": 1.8, "stable_charges": [1, -1], "further_charges_may_be_stable": true, "transition_levels": [{"charges": "+1/-1", "above_valence_band_eV": 0.99, "below_conduction_band_eV": 0.81}]}, "ground_state": {"method": "r²SCAN+rVV10", "program": "our DFT code", "energy_above_hull_meV_per_atom": 0, "magnetic_order": "none"}, "notes_on_the_results": {"notes": ["VASP then ran HSE06 on four of the defect's structures and on the perfect cell, with the atoms held. Those are the states that were stable in r²SCAN or might become so, and the hybrid hasn't tested any other charge. The valence-band top is the perfect cell's highest level, moved by r²SCAN's step from its k-point to the true top, and the gap of 1.8 eV is HSE06's by our DFT code. These values leave out spin–orbit coupling, which narrows the ground state's gap by 0.16 eV.", "As the Fermi level rises through the gap, the defect's charge goes from +1 to −1. (+1/−1) lies 0.99 eV above the valence-band top and 0.81 eV below the conduction-band bottom. It takes more than one electron at once, but there the charge 0 lies 0.03 eV higher, so near that a negative U isn't shown.", "Counting from the valence-band top, the study from r²SCAN+rVV10's energies, in the same gap, has (+1/0) at 0.98 eV; (0/−1) at 1.11 eV. That study's energy at a charge of 0 isn't plain r²SCAN's, whose self-interaction tends to spread a carrier. The trapped electron's energy is taken from its orbital, as calculated in the same structure without that carrier.", "At a charge of +1, it has 1 Te at 1.69 Å. At a charge of −1, it has 1 Te at 1.68 Å, and one Te atom has moved 0.9 Å away from it.", "With self-interaction taken out, the study in r²SCAN traps an electron 0.82 eV from the conduction-band bottom, at a charge of 0. Methods can differ by half an eV or more on such a carrier, even on one structure.", "The remaining notes are on the crystal's structure and ground state.", "The ground state's band edges weren't searched for again with spin–orbit coupling, so its gap with that may be too wide."], "on_the_method": {"known_error": "This sort of defect wasn't checked systematically, but donors' levels deeper than 0.1 eV were 0.3 eV from measured ones on average, and anion vacancies' 0.5 eV."}}, "run_times": {"this_property": ["Our DFT code, r²SCAN single point (30 atoms, 12 k-points): 20 s on 4 vCPUs (AMD EPYC).", "Our DFT code, r²SCAN single point (30 atoms, 48 k-points): 16 s on 16 vCPUs (AMD EPYC).", "Our DFT code, r²SCAN single point with band energies, 5 runs (30 atoms): from 13 s (12 k-points, bands at 15 k-points) to 25 s (12 k-points, bands at 28 k-points) on 16 vCPUs, summing to 1.8 min.", "Our DFT code, HSE06 single point with band energies (30 atoms, 8 k-points, bands at 3 k-points): 3.0 min on 32 vCPUs (Intel Xeon).", "Our DFT code, r²SCAN DFPT Γ-point phonons, permittivity and Born charges with their ground state (30 atoms, 24 k-points, further k-points of its own for the field's response): 2.6 min on 16 vCPUs (AMD EPYC).", "Our DFT code, r²SCAN DFPT Γ-point phonons with their ground state (30 atoms, 72 k-points): 9.0 min on 16 vCPUs (Intel Xeon).", "pydefect, finite-size charge corrections, 27 runs: 2 to 4 s each on 4 vCPUs, summing to 70 s.", "Its runs, timed or not, include those on the perfect crystal, and the semilocal search for the defect's structures."]}}